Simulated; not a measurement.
{"formula": "LiMg4Os2H13", "space_group": "P6_3/mmc", "property": "phonon spectrum", "method": {"name": "harmonic phonons by finite displacements in r²SCAN", "program": "Our DFT code for the forces and phonopy 4.13 for the interpolation, with our own scripts for the force constants and sums", "known_error": "In our tests of r²SCAN, 11 of 136 crystals with a measured structure had an imaginary mode, and in 7 crystals whose lowest mode was at 20i to 73i cm⁻¹, VASP's lay within 9 cm⁻¹ of it."}, "notes": ["The force constants are from frozen waves at 4 distinct wavevectors, on a superlattice that is at least 9 Å across.", "The LO–TO splitting is from Born charges and ε∞ found by perturbation theory in our DFT code with r²SCAN.", "The zone's boundary is listed only where a wave doubles the cell.", "The dispersion's lines are in the reciprocal axes of the conventional cell, and run from Γ up to the wave that doubles the primitive cell. A point with * is interpolated, which is least sure for the lowest branches, and can make a real mode imaginary. At ζ = 0 the longitudinal modes have their shift for that direction. On a superlattice under 10 Å across, a low mode with * can be off by half or more, as one was in our test of HfVGe. Only the lowest and the highest modes are listed, and … stands for the rest.", "A negative frequency is an imaginary one.", "The values leave out spin–orbit coupling.", "The remaining notes are on the crystal's structure and ground state.", "The gap in r²SCAN is typically 20 to 30% too narrow, by our tests.", "With spin–orbit coupling a gap in r²SCAN is usually too narrow, so it needn't be nearer the real one than the gap without."], "caution": "Some of these results are doubtful; see the notes after them.", "structure": {"cell": {"a": 4.696, "c": 18.359}, "sites": [["Li", "2c", "1/3", "2/3", 0.25], ["Mg", "4e", 0, 0, 0.1493], ["Mg", "4f", "1/3", "2/3", 0.5525], ["Os", "4f", "1/3", "2/3", 0.1046], ["H", "2b", 0, 0, 0.25], ["H", "12k", 0.1648, 0.3296, 0.0514], ["H", "12k", 0.4992, 0.9984, 0.1604]], "relaxed_in": "r²SCAN", "starting_structure": "a calculated one from the Materials Project"}, "values": {"has_imaginary_modes": true, "most_imaginary_frequency_cm-1": -52, "most_imaginary_at": "M", "highest_frequency_cm-1": 2121, "optical_frequencies_at_gamma_cm-1": [43, 43, 46, 46, 64, 64, 76, 76, 76, 106, 124, 124, 128, 128, 135, 180, 180, 181, 181, 192, 192, 192, 192, 206, 212, 214, 218, 218, 221, 221, 222, 222, 223, 223, 241, 241, 242, 254, 267, 267, 276, 276, 292, 310, 311, 356, 356, 366, 366, 442, 468, 560, 560, 561, 561, 704, 704, 726, 726, 779, 779, 779, 779, 783, 783, 784, 784, 802, 802, 802, 802, 806, 806, 807, 807, 823, 824, 835, 837, 845, 845, 847, 847, 847, 847, 848, 848, 894, 898, 903, 904, 1624, 1684, 1816, 1816, 1818, 1818, 1833, 1833, 1835, 1835, 1882, 1906, 1923, 1924, 2064, 2064, 2065, 2065, 2080, 2080, 2080, 2080, 2099, 2099, 2120, 2121], "frequencies_at_zone_boundary_cm-1": {"M": [-52, 24, 80, 88, 93, 102, 103, 106, 110, 115, 137, 145, 148, 150, 153, 158, 164, 166, 167, 168, 170, 170, 191, 192, 192, 204, 211, 214, 225, 231, 231, 235, 238, 238, 239, 248, 282, 289, 303, 321, 322, 326, 328, 342, 394, 395, 436, 438, 444, 444, 451, 454, 485, 488, 568, 568, 596, 602, 721, 722, 727, 728, 751, 753, 765, 766, 772, 775, 783, 783, 785, 786, 786, 790, 793, 795, 802, 802, 809, 813, 818, 819, 820, 823, 823, 824, 839, 840, 845, 846, 873, 873, 877, 877, 1601, 1601, 1814, 1814, 1816, 1818, 1831, 1832, 1833, 1835, 1879, 1882, 1912, 1914, 2068, 2069, 2080, 2080, 2081, 2081, 2089, 2089, 2094, 2094, 2121, 2121], "L": [-34, -34, 84, 84, 96, 96, 107, 107, 112, 112, 140, 140, 149, 149, 157, 157, 166, 166, 167, 167, 169, 169, 191, 191, 197, 197, 213, 213, 229, 229, 236, 236, 237, 237, 241, 241, 285, 285, 312, 312, 322, 322, 338, 338, 395, 395, 437, 437, 444, 444, 452, 452, 487, 487, 568, 568, 599, 599, 721, 721, 728, 728, 752, 752, 766, 766, 773, 773, 783, 783, 785, 785, 789, 789, 794, 794, 802, 802, 810, 810, 819, 819, 822, 822, 824, 824, 840, 840, 845, 845, 873, 873, 877, 877, 1601, 1601, 1815, 1815, 1816, 1816, 1832, 1832, 1834, 1834, 1880, 1880, 1913, 1913, 2068, 2068, 2080, 2080, 2081, 2081, 2089, 2089, 2094, 2094, 2121, 2121], "A": [26, 26, 26, 26, 46, 46, 47, 47, 71, 71, 71, 71, 124, 124, 127, 127, 127, 127, 181, 181, 181, 181, 192, 192, 192, 192, 213, 213, 219, 219, 219, 219, 223, 223, 223, 223, 239, 239, 241, 241, 271, 271, 271, 271, 293, 293, 311, 311, 361, 361, 361, 361, 468, 468, 560, 560, 560, 560, 704, 704, 726, 726, 779, 779, 779, 779, 783, 783, 783, 783, 802, 802, 802, 802, 807, 807, 807, 807, 824, 824, 836, 836, 846, 846, 846, 846, 848, 848, 848, 848, 899, 899, 903, 903, 1684, 1684, 1817, 1817, 1817, 1817, 1834, 1834, 1834, 1834, 1906, 1906, 1923, 1923, 2065, 2065, 2065, 2065, 2080, 2080, 2080, 2080, 2099, 2099, 2120, 2120]}, "dispersion_cm-1": {"(ζ, 0, 0)": {"ζ = 0": [0, 0, 0, 43, 43, 46, 46, 64, 64, 76, 76, 76, 106, 124, 124, 128, 135, 146, 180, 180, 181, 192, 192, 192, 192, 206, "…", 2081, 2099, 2099, 2120, 2121], "ζ = 1/4*": [61, 66, 72, 73, 79, 88, 90, 91, 98, 103, 119, 120, 121, 126, 135, "…", 2093, 2106, 2107, 2111, 2112], "ζ = 1/2": [-52, 24, 80, 88, 93, 102, 103, 106, 110, 115, 137, 145, 148, 150, 153, "…", 2089, 2089, 2094, 2094, 2121, 2121]}, "(ζ, ζ, 0)": {"ζ = 0": [0, 0, 0, 43, 43, 46, 46, 64, 64, 76, 76, 76, 106, 124, 124, 128, 135, 146, 180, 180, 181, 192, 192, 192, 192, 206, "…", 2081, 2099, 2099, 2120, 2121], "ζ = 1/3*": [72, 72, 96, 96, 103, 103, 126, 134, 134, 134, 138, 138, 139, 139, 144, 145, 153, 153, 155, 155, 175, 183, 183, "…", 2083, 2083, 2094, 2094, 2097, 2097, 2109, 2109], "ζ = 1/2": [-52, 24, 80, 88, 93, 102, 103, 106, 110, 115, 137, 145, 148, 150, 153, "…", 2089, 2089, 2094, 2094, 2121, 2121]}, "(0, 0, ζ)": {"ζ = 0": [0, 0, 0, 43, 43, 46, 46, 64, 64, 76, 76, 76, 106, 124, 124, 128, 128, 135, 180, 180, 181, 181, 192, 192, 192, 192, 212, 214, "…", 2080, 2080, 2099, 2099, 2120, 2121], "ζ = 1/4*": [14, 14, 23, 37, 37, 46, 47, 65, 67, 67, 75, 75, 114, 125, 125, 128, 128, 132, 180, 180, 181, 181, 192, 192, 192, 192, "…", 2080, 2080, 2099, 2099, 2120, 2121], "ζ = 1/2": [26, 26, 26, 26, 46, 46, 47, 47, 71, 71, 71, 71, 125, 125, 127, 127, 127, 127, 181, 181, 181, 181, 192, 192, 192, 192, 213, 213, 219, 219, 219, 219, 223, 223, 223, 223, 239, 239, 241, 241, 271, 271, 271, 271, 293, 293, "…", 1923, 1923, 2065, 2065, 2065, 2065, 2080, 2080, 2080, 2080, 2099, 2099, 2120, 2120]}}, "density_of_states": {"bin_width_cm-1": 200, "percent_of_modes": [21, 18, 9, 14, 16, 0, 0, 0, 2, 10, 10], "percent_imaginary": 0.1}, "mean_frequency_cm-1": null, "zero_point_energy_meV_per_atom": null, "vibrational_entropy_J_per_K_mol_atoms": null, "isochoric_heat_capacity_J_per_K_mol_atoms": null}, "ground_state": {"method": "r²SCAN", "program": "our DFT code", "energy_above_hull_meV_per_atom": 0, "magnetic_order": "none"}, "notes_on_the_results": {"notes": ["There are imaginary modes at 2 of the 4 wavevectors that were calculated. The lowest calculated mode is 52i cm⁻¹ at M. It has 77% of its kinetic energy on Li and 21% on H, and moves the atoms mostly perpendicular to c. Li moves furthest. So the crystal would distort at 0 K, unless zero-point motion prevents it. Heat can make such a structure stable, which harmonic phonons can't show.", "The optical frequencies at Γ are without the shift of the longitudinal modes, which takes none above the highest.", "The sums over the modes don't count as values, since they need every mode to be real. With every imaginary mode, which is 0.1% of all, taken as a real one of the same size, the sums over the zone give a mean frequency of 784 cm⁻¹, a zero-point energy of 145.8 meV per atom, and at 298 K an entropy of 13.4 and a heat capacity of 12.9 J/(K·mol of atoms). The lowest gap in the spectrum runs from 488 to 560 cm⁻¹."]}, "run_times": {"this_property": ["Our DFT code, r²SCAN single point (40 atoms, 72 k-points): 20 s on 4 vCPUs (Intel Xeon).", "Our DFT code, r²SCAN single point, 62 runs: from 12 s (40 atoms, 72 k-points) to 46 s (80 atoms, 36 k-points) on 16 vCPUs (AMD EPYC), summing to 30 min.", "Our DFT code, r²SCAN DFPT permittivity and Born charges with their ground state (40 atoms, 50 k-points, further k-points of its own for the field's response): 14 s on 16 vCPUs (AMD EPYC).", "phonopy, phonon spectrum and thermal properties from given force constants (40 atoms): 23 s on 4 vCPUs (Intel Xeon).", "phonopy, phonon density of states from given force constants (40 atoms): 4 s on 4 vCPUs (Intel Xeon).", "phonopy, phonon dispersion from given force constants (40 atoms): 2 s on 4 vCPUs (Intel Xeon).", "Together these used 8.1 vCPU-hours."]}}